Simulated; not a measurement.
{"formula": "Hg5SeS4", "space_group": "P3m1", "property": "Bader charges", "method": {"name": "r²SCAN+rVV10, with Bader's analysis of the density", "program": "our DFT code", "known_error": "In our tests on over 100 crystals, our DFT code's and VASP's mean charges of an element differed by 0.01 e in the median, and by about 0.3 e at most, in perchlorates, where our DFT code's match a calculation with all the electrons."}, "notes": ["Sites are numbered by element in the order of the structure's list, and are given only where an element's atoms differ by 0.05 e or more.", "A Bader charge is not an oxidation state: in a salt it's usually smaller, and in an alloy it also counts how the atoms share the space.", "Our own script averages the atoms' charges, and gives any maximum of the density on a bond between two like atoms of a non-metal or metalloid to those atoms.", "Electrons between the atoms, as in an electride, count as an atom's unless the density has a maximum there.", "The values leave out spin–orbit coupling."], "caution": "The crystal's structure or ground state is in some doubt; see the notes after the results.", "structure": {"cell": {"a": 4.202, "c": 34.363}, "sites": [["Hg", "1a", 0, 0, 0], ["Hg", "1a", 0, 0, 0.1966], ["Hg", "1a", 0, 0, 0.3932], ["Hg", "1a", 0, 0, 0.5898], ["Hg", "1a", 0, 0, 0.7948], ["Hg", "1b", "1/3", "2/3", 0.0983], ["Hg", "1b", "1/3", "2/3", 0.2949], ["Hg", "1b", "1/3", "2/3", 0.4915], ["Hg", "1b", "1/3", "2/3", 0.6876], ["Hg", "1b", "1/3", "2/3", 0.8927], ["Se", "1a", 0, 0, 0.7173], ["Se", "1a", 0, 0, 0.9223], ["S", "1a", 0, 0, 0.1219], ["S", "1a", 0, 0, 0.3185], ["S", "1a", 0, 0, 0.5152], ["S", "1b", "1/3", "2/3", 0.0236], ["S", "1b", "1/3", "2/3", 0.2202], ["S", "1b", "1/3", "2/3", 0.4169], ["S", "1b", "1/3", "2/3", 0.6136], ["S", "1b", "1/3", "2/3", 0.8186]], "relaxed_in": "r²SCAN+rVV10", "starting_structure": "a calculated one from the Alexandria database"}, "values": {"mean_charges_e": {"Hg": 0.56, "Se": -0.44, "S": -0.59}, "charges_of_unlike_sites_e": {"Hg1": 0.56, "Hg2": 0.6, "Hg3": 0.6, "Hg4": 0.6, "Hg5": 0.56, "Hg6": 0.6, "Hg7": 0.6, "Hg8": 0.6, "Hg9": 0.46, "Hg10": 0.46}, "mean_basin_volumes_Å3": {"Hg": 25.6, "Se": 29.6, "S": 26.3}}, "ground_state": {"method": "r²SCAN+rVV10", "program": "our DFT code", "energy_above_hull_meV_per_atom": 45, "magnetic_order": "none"}, "notes_on_the_results": {"notes": ["The remaining notes are on the crystal's structure and ground state.", "The ground state's bands, in r²SCAN+rVV10, touch or overlap only slightly, and that functional can close a real gap."]}, "run_times": {"this_property": ["Our DFT code, r²SCAN+rVV10 single point with Bader charges (20 atoms, 225 k-points): 35 s on 16 vCPUs (AMD EPYC)."]}}